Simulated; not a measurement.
{"formula": "Cu3ZnFe4O12", "space_group": "Im-3", "property": "magnetic ground state among collinear orders", "method": {"name": "r²SCAN+U (U = 3 eV on Cu and 2.5 eV on Fe)", "program": "dft", "known_error": "On oxides and halides with a U in our tests, it told rightly whether a magnet has a net moment or is an antiferromagnet in 158 of 184, missed measured ordered moments by 0.3 μB on average, and gave an order to 10 of 11 that really have none. Its competing phases and elements may have used any of our builds. Put on one zero, their energies agreed within 0.13 meV per atom in nine of ten, but about one magnetic run in fifty ended in another state."}, "notes": ["The moments are spins alone, and a site's is that within a sphere whose radius is about 0.4 of its atom's shortest bond.", "The polarisation is averaged over about 0.1 eV."], "caution": "Some of these results are doubtful; see the notes after them.", "values": {"magnetic_order": "ferrimagnetic", "kind_of_order_is_decided_in_this_method": true, "net_moment_μB_per_formula_unit": 9.0, "magnetisation_T": 0.54, "site_moments_μB": {"Cu": 0.08, "Fe": [3.78, -3.9], "O": [0.09, 0.0]}, "spin_polarisation_at_fermi_level_percent": 100, "whole_band_gap_of_the_insulating_spin_eV": 0.47, "list_of_orders": [{"order": "the ground state's order (spins opposed in half of the Fe–Fe pairs at 3.66 Å and half at 5.17 Å)", "energy_meV_per_magnetic_atom": -39}, {"order": "spins opposed in 2/3 of the Fe–Fe pairs at 3.66 Å and 2/3 at 5.17 Å", "energy_meV_per_magnetic_atom": -32}, {"order": "spins opposed in 1/3 of the Fe–Fe pairs at 3.66 Å and 2/3 at 5.17 Å", "energy_meV_per_magnetic_atom": -27}, {"order": "spins opposed in all of the Fe–Fe pairs at 3.66 Å and none at 5.17 Å", "energy_meV_per_magnetic_atom": -18.8}, {"order": "parallel spins", "energy_meV_per_magnetic_atom": 0}]}, "structure": {"cell": {"a": 7.308}, "sites": [["Cu", "6b", 0, 0.5, 0.5], ["Zn", "2a", 0, 0, 0], ["Fe", "8c", 0.25, 0.25, 0.25], ["O", "24g", 0, 0.1684, 0.3107]], "relaxed_in": "r²SCAN+U (U = 3 eV on Cu and 2.5 eV on Fe)", "starting_structure": "a calculated one from the Alexandria database"}, "ground_state": {"method": "r²SCAN+U", "program": "dft", "energy_above_hull_meV_per_atom": 156}, "notes_on_the_results": {"notes": ["By their coarse meshes of k-points, the list's energies can be several meV off.", "Spins are opposed in half of the Fe–Fe pairs at 3.65 Å and in half at 5.17 Å.", "This is the lowest state found from 15 collinear starts. The list's distances and energies, per Fe, are from rougher runs with fewer k-points, on the structure relaxed from parallel spins. With the two compared states relaxed and with the full k-points, this state lies 45 meV per Fe below parallel spins. The list leaves out further states, from −12.1 up.", "In its magnetic order, a distortion strains the crystal by up to 0.6% and shifts atoms by up to 0.05 Å, which is averaged out in the structure that is given. Before that averaging, 3/4 of Fe has 6 O (2 at 1.95, 2 at 1.97 and 2 at 1.99 Å) and 1/4 has 6 O at 1.99 Å.", "The electrons with a U may settle in several states, and this is the lowest that a search found in this cell.", "It is a half-metal, with its gap in the minority spin.", "The crystal comes out as a metal with its U, which suits insulators: a U favours moments, and an order of charges or orbitals that would open a gap can be missed."]}}